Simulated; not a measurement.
{"material": "amorphous Ti₅₆Zr₃₂Al₁₂", "nominal_atomic_percent": {"Al": 12.0, "Ti": 56.0, "Zr": 32.0}, "how_its_cells_were_made": "The learned potential PET-MAD-S 1.6 cooled 6 melts of about 100 atoms (starting temperature 1900 to 2200 K) at 24 to 190 K/ps, with its pressure corrected to DFT's, to 45% of their starting temperature, and then to 300 K in a few ps. VASP, in r²SCAN at one k-point, without spin, then relaxed each glass's atoms and volume at 0 K. So fast a quench leaves more disorder than a real glass has, and the composition may really crystallise or unmix.", "cell": "Number 4 of 6. One cell's values scatter about the glass's.", "atoms_in_the_cell": {"Al": 12, "Ti": 56, "Zr": 32}, "structure": {"method": "A learned potential's quench, relaxed in r²SCAN by VASP.", "cubic_cell_side_angstrom": 12.389, "positions_angstrom": {"Al": [[3.25, 11.12, 7.3], [10.83, 0.64, 10.75], [11.46, 6.55, 11.44], [1.73, 3.68, 4.94], [8.48, 10.51, 4.26], [12.16, 7.13, 6.54], [1.56, 2.88, 7.97], [6.45, 4.6, 8.65], [4.37, 8.13, 11.97], [6.82, 6.29, 4.18], [7.68, 6.08, 1.57], [12.32, 1.87, 6.06]], "Ti": [[7.71, 0.22, 5.79], [8.47, 10.54, 7.74], [8.58, 2.21, 10.73], [5.27, 5.36, 12.31], [0.41, 8.58, 4.18], [5.22, 1.12, 5.84], [9.36, 0.58, 3.16], [10.42, 12.01, 6.12], [11.93, 4.44, 6.77], [6.7, 11.85, 2.69], [5.59, 6.69, 9.96], [6.71, 9.27, 9.62], [6.97, 8.83, 2.66], [5.01, 6.94, 1.92], [8.2, 0.5, 0.46], [5.84, 4.24, 2.42], [0.4, 7.63, 9.24], [6.33, 0.13, 10.59], [10.58, 6.05, 8.78], [0.55, 4.81, 9.63], [8.9, 4.29, 3.5], [10.72, 3.87, 10.81], [10.27, 5.24, 1.28], [2.35, 7.83, 2.17], [5.62, 1.77, 1.23], [7.03, 2.06, 3.51], [2.23, 5.7, 7.51], [5.96, 11.5, 7.97], [7.88, 6.91, 8.39], [4.34, 5.03, 4.67], [9.67, 7.99, 0.73], [9.19, 8.22, 10.51], [3.35, 3.15, 0.13], [10.24, 8.97, 5.63], [5.16, 6.33, 7.0], [4.95, 8.94, 7.61], [9.17, 0.66, 8.32], [1.43, 9.99, 9.21], [6.38, 10.66, 0.09], [8.77, 10.53, 1.32], [1.96, 6.47, 4.89], [10.5, 2.42, 0.66], [11.0, 11.0, 8.93], [2.51, 10.27, 4.65], [6.99, 7.99, 12.18], [12.36, 7.39, 1.47], [10.25, 8.55, 8.19], [1.8, 8.93, 11.69], [9.06, 3.84, 8.4], [7.99, 3.31, 0.97], [11.32, 2.37, 8.57], [8.76, 11.03, 10.68], [2.52, 0.95, 5.71], [2.39, 8.34, 6.89], [3.09, 7.69, 9.52], [4.11, 2.52, 3.67]], "Zr": [[10.98, 9.99, 2.86], [3.58, 4.33, 9.76], [3.9, 0.12, 0.01], [0.27, 12.17, 4.15], [4.42, 7.98, 4.53], [1.56, 1.67, 1.96], [6.64, 1.84, 8.23], [0.76, 0.16, 8.13], [1.39, 10.67, 1.68], [2.27, 6.11, 11.9], [11.88, 5.71, 3.92], [0.9, 2.29, 10.99], [8.25, 5.39, 11.09], [1.19, 11.87, 11.16], [0.33, 4.29, 0.81], [4.16, 10.45, 10.28], [5.43, 10.68, 5.17], [3.68, 1.02, 9.16], [4.32, 9.73, 1.93], [6.85, 3.89, 5.83], [11.5, 2.73, 3.41], [3.75, 12.33, 3.16], [11.36, 12.32, 1.13], [0.26, 10.09, 6.58], [2.79, 4.83, 2.37], [11.5, 9.64, 11.57], [5.89, 2.97, 11.0], [9.57, 2.54, 5.84], [7.34, 8.48, 5.99], [9.35, 5.93, 6.12], [4.12, 3.43, 6.98], [9.43, 7.48, 3.47]]}}, "density": {"method": "The volume that VASP's r²SCAN gave after the learned potential's quench.", "known_error": "Against 31 measured amorphous metals it was 3% high on average, and its root-mean-square error in a change was 9%.", "g_per_cm3": 5.17}, "resistivity": {"method": "Calculated by the Kubo–Greenwood formula, in r²SCAN without spin, by our plane-wave PAW DFT code, at 500 eV on a shifted 3×3×3 mesh. The formula's delta function is broadened to a half-width of 0.1 eV at 1/e of its height. The conductivity is averaged over the axes. The structure is VASP's relaxed one, with no thermal motion, so the temperature enters only by the Fermi function. Spin–orbit coupling, localisation beyond the cell, and a real sample's impurities, voids and surfaces are left out.", "known_error": "It narrowly missed our bar on 93 measured amorphous metals with under 40% of Mn, Fe and Co. It was about 10% low on average, and the root-mean-square error of the logarithm was 26% (32% among films), against 53% for one constant. By a split made afterwards, the 71 that are based on transition metals give 21% against 28%, with 83% of clearly different pairs in the right order, where our bar is 85%. All ten that measure over 300 µΩ cm came out at 0.4 to 0.7 of that. Only one of the 93 held nitrogen, and none was a boride or phosphide of an early transition metal.", "cautions": ["Some of these results are doubtful; see the notes after them."], "at_300_k_microohm_cm": 178.0, "at_other_broadenings_microohm_cm": {"0.05 eV": 187.0, "0.2 eV": 172.0, "0.4 eV": 163.0}, "notes_on_the_results": {"cautions": ["In this cell, the program found no broadening at which the conductivity is level at 300 K.", "Among the checked alloys that were calculated at 100 to 200 µΩ cm, one constant did as well as this method (22%), so a small difference from another such alloy may not be real."]}}, "density_of_states": {"method": "Our sums over the same levels, in r²SCAN without spin, by our plane-wave PAW DFT code, each broadened by exp(−x²/s²) with s = 0.15 eV, and counting both spins.", "known_error": "It wasn't checked against measurements. A measured Sommerfeld coefficient is larger than the bare one, by the electrons' coupling to vibrations and spins.", "at_the_fermi_level_per_ev_and_atom": 1.1}, "run_times": ["r²SCAN ground state and Kubo–Greenwood sums in our DFT code (100 atoms): 340 s on 16 vCPUs (AMD EPYC)."]}